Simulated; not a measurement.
{"formula": "Ba2HfSe4", "space_group": "I4/mmm", "property": "Seebeck coefficient against doping and temperature", "of": {"carriers": "holes"}, "method": {"name": "Boltzmann equation at a constant relaxation time, on HSE06's bands with spin–orbit coupling, as our own script fitted them to its levels and r²SCAN's", "program": "The DFT code and BoltzTraP2 26.3.1", "known_error": "In our tests on 16 doped crystals with gaps under 1 eV in r²SCAN, it missed 66 measured coefficients by 20 μV/K in the median, and nine in ten by under 70. Our checks add no k-points between the lines that a note describes, so a value can occasionally be off by several times what they show, above all where many bands cross near an edge, as in a supercell."}, "notes": ["Each mass is that of one parabolic band with as many holes and the same conductivity or Seebeck coefficient. Those are of the holes alone, and count the undoped crystal's own among them.", "The values without an axis are for grains of all orientations side by side.", "While one sign of carrier conducts, the coefficient depends on how the relaxation time changes with energy, and not on its length. The second set of values has scattering in proportion to the density of states, which in doped crystals missed measurements by more, nearly always falling short, and sometimes had the wrong sign.", "Doping only moves the Fermi level in the static crystal's bands, which is crude at 10²¹ per cm³. Phonon drag and polarons are left out, and whether the crystal can be so doped or so heated isn't calculated."], "caution": "Some of these results are doubtful; see the notes after them.", "structure": {"cell": {"a": 5.135, "c": 16.347}, "sites": [["Ba", "4e", 0, 0, 0.3585], ["Hf", "2a", 0, 0, 0], ["Se", "4c", 0, 0.5, 0], ["Se", "4e", 0, 0, 0.1643]], "relaxed_in": "r²SCAN+rVV10", "starting_structure": "a calculated one from the Alexandria database"}, "values": {"net_doping_per_cm3": [1e+18, 1e+19, 1e+20, 1e+21], "seebeck_coefficient_microvolt_per_K": {"300 K": [580, 384, 204, 81], "600 K": [697, 500, 306, 135], "900 K": [630, 553, 358, 170]}, "seebeck_coefficient_with_scattering_by_density_of_states_microvolt_per_K": {"300 K": [497, 302, 128, 23], "600 K": [609, 412, 220, 61], "900 K": [-86, 462, 282, 105]}, "seebeck_coefficient_by_axis_microvolt_per_K": {"a": {"300 K": [590, 394, 214, 88], "600 K": [711, 513, 319, 147], "900 K": [560, 565, 371, 183]}, "c": {"300 K": [571, 375, 195, 73], "600 K": [682, 485, 291, 119], "900 K": [734, 537, 340, 152]}}, "conductivity_over_relaxation_time_1e18_per_ohm_m_s": {"300 K": [0.035, 0.35, 3.3, 28], "600 K": [0.028, 0.28, 2.7, 23], "900 K": [0.024, 0.22, 2.1, 18]}, "conductivity_over_relaxation_time_by_axis_1e18_per_ohm_m_s": {"a": {"300 K": [0.025, 0.25, 2.5, 23], "600 K": [0.022, 0.22, 2.2, 20], "900 K": [0.021, 0.18, 1.8, 16]}, "c": {"300 K": [0.054, 0.54, 5.0, 38], "600 K": [0.04, 0.4, 3.8, 30], "900 K": [0.029, 0.28, 2.8, 23]}}, "undoped_seebeck_coefficient_microvolt_per_K": {"600 K": -583, "900 K": -427}, "undoped_seebeck_coefficient_with_scattering_by_density_of_states_microvolt_per_K": {"600 K": -966, "900 K": -664}, "undoped_seebeck_coefficient_by_axis_microvolt_per_K": {"a": {"600 K": -771, "900 K": -534}, "c": {"600 K": 1226, "900 K": 909}}, "undoped_conductivity_over_relaxation_time_1e18_per_ohm_m_s": {"600 K": 0.00025, "900 K": 0.017}, "undoped_conductivity_over_relaxation_time_by_axis_1e18_per_ohm_m_s": {"a": {"600 K": 0.00034, "900 K": 0.023}, "c": {"600 K": 7e-05, "900 K": 0.0037}}, "undoped_carriers_of_each_sign_per_cm3": {"600 K": 1800000000000000.0, "900 K": 1.3e+17}, "fermi_level_below_the_valence_band_top_eV": {"300 K": [-0.1, -0.04, 0.03, 0.15], "600 K": [-0.28, -0.16, -0.04, 0.12], "900 K": [-0.49, -0.31, -0.13, 0.07]}, "conductivity_mass_in_electron_masses": {"300 K": [0.81, 0.81, 0.85, 1.0], "600 K": [1.0, 1.0, 1.0, 1.2], "900 K": [1.3, 1.3, 1.3, 1.5]}, "seebeck_mass_in_electron_masses": {"300 K": [2.0, 2.0, 2.1, 2.8], "600 K": [2.4, 2.4, 2.5, 2.6], "900 K": [2.5, 2.5, 2.5, 2.5]}, "highest_power_factor_over_relaxation_time_1e10_W_per_m_K2_s": {"300 K": 19, "600 K": 43, "900 K": 54}, "doping_at_that_power_factor_per_cm3": {"300 K": 7e+20, "600 K": 7e+20, "900 K": 9e+20}, "seebeck_coefficient_at_that_power_factor_microvolt_per_K": {"300 K": 93, "600 K": 156, "900 K": 179}, "with_a_coefficient_of_at_least_100_microvolt_per_K": {"highest_power_factor_over_relaxation_time_1e10_W_per_m_K2_s": {"300 K": 18}, "doping_at_that_power_factor_per_cm3": {"300 K": 6e+20}, "seebeck_coefficient_at_that_power_factor_microvolt_per_K": {"300 K": 102}}, "gap_of_these_bands_eV": 1.12}, "ground_state": {"method": "r²SCAN+rVV10", "program": "dft", "energy_above_hull_meV_per_atom": 40, "magnetic_order": "none"}, "notes_on_the_results": {"notes": ["The bands are r²SCAN's, corrected by a fit to HSE06's own levels at 36 k-points. Near the edges the fit misses a point that is left out of it by about 3 meV, on average.", "The bands have a gap of 1.12 eV, against a gap of 0.79 eV in r²SCAN with spin–orbit coupling.", "Within 0.3 eV of their top, the valence bands have maxima at the zone-boundary point k = (0.5, 0.5, 0) (2 valleys), at Γ (one valley, shared by 2 bands, 0.03 eV lower), at the zone-boundary point k = (0.5, 0.5, 0) (2 valleys, 0.14 eV lower) and at a point near k = (0.31, 0, 1) (4 valleys, 0.16 eV lower). Here k is in the reciprocal axes of the conventional cell. Valleys with a barrier of under 15 meV between them count as one. Where two bands cross, the interpolation can make the crossing look like a valley.", "The sums count the calculated bands' states within 1.2 eV of the band edges, with BoltzTraP2's limit on the Fermi function's argument (fd._FD_XMAX) set to 60. For the second set, our script finds the mean squared velocity at each energy in bins of 0.005 meV, on up to eight randomly shifted k-meshes.", "BoltzTraP2 interpolated the bands from 404 k-points that symmetry leaves distinct, and misses further points near the edges by about 1 meV. The crystal's lattice planes lie up to 8.2 Å apart, so each k-point near a band edge was put on a line of 16 across the zone, at right angles to those planes. As a check, the sums were repeated with lines of half as many, and with a Fourier series that is smoother from one line to the next, each time with other random shifts. That changes the given tables of Seebeck coefficients and conductivities by 1% or less, with a coefficient's size taken as at least 86 μV/K and at most 500.", "The undoped crystal's own electrons and holes change the coefficient by 10 μV/K or more up to 10¹⁸ per cm³ at 900 K, and the second set's often at heavier doping and lower temperature too. Those values hang on the gap, and on giving electrons and holes the same relaxation time.", "The undoped values hang on the gap, and the coefficient above all on the assumption that electrons and holes have the same relaxation time. At 600 K they hold only for a perfect crystal, since a real one's defects can outnumber so few carriers. At 300 K so few carriers cross the gap that they aren't given.", "The highest power factor is sought among the dopings of 10¹⁷ to 10²¹ per cm³ that give the coefficient the carriers' own sign, and leave the Fermi level within 0.5 eV of the gap. At 300 K its coefficient is under 100 μV/K in size, so the carriers' own conduction of heat would leave a poor thermoelectric.", "The remaining notes are on the crystal's structure and ground state.", "At its size, the gap in r²SCAN+rVV10 is typically 20 to 40% too narrow, by our tests, and can be under half the real one."]}, "run_times": {"this_property": ["r²SCAN single point, 2 runs (7 atoms): 7 s (75 k-points) and 9 s (200 k-points) on 4 vCPUs (AMD EPYC).", "r²SCAN single point with band energies, 4 runs (7 atoms, 100 k-points): from 7 s (bands at 14 k-points) to 16 s (bands at 61 k-points) on 4 vCPUs (AMD EPYC), summing to 46 s.", "r²SCAN+SOC single point with band energies, 4 runs (7 atoms, 100 k-points): from 13 s (bands at 27 k-points) to 31 s (bands at 106 k-points) on 16 vCPUs, summing to 79 s.", "r²SCAN+SOC single point with band energies (7 atoms, 100 k-points, bands at 6 k-points): 36 s on 4 vCPUs (Intel Xeon).", "Gaussian-process model of a hybrid's correction to the bands, 3 runs: 1 s each on 4 vCPUs (AMD EPYC), summing to 3 s.", "HSE06+SOC single point with band energies, 2 runs (7 atoms, 25 k-points, light settings): 46 s (bands at 18 k-points) and 89 s (bands at 12 k-points) on 16 vCPUs.", "r²SCAN+SOC single point with band energies, 2 runs (7 atoms, 100 k-points, bands at 105 k-points): 42 to 43 s each on 16 vCPUs (Intel Xeon).", "BoltzTraP2, band interpolation and Boltzmann transport, 3 runs (7 atoms, 8 bands): from 14 s to 27 s (both of those: 404 irreducible k-points) on 4 vCPUs (AMD EPYC), summing to 60 s.", "BoltzTraP2, band interpolation and search for valleys (7 atoms, 8 bands, 200 irreducible k-points): 8 s on 4 vCPUs (AMD EPYC).", "Together these used 91 vCPU-minutes."]}}